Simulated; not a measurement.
{"formula": "TlVBr2F", "space_group": "P4/mmm", "property": "effective masses", "method": {"name": "r²SCAN+U+rVV10 without spin–orbit coupling or phonons, as the bare bands' conductivity masses, averaged over each edge's carriers at 300 K", "program": "The DFT code and BoltzTraP2 26.3.1"}, "notes": ["A carrier's mass is the harmonic mean over directions.", "The distance to the next band is the least at one k-point, among the states within 0.1 eV of the edge.", "Spin–orbit coupling on its heavy atoms can change the masses markedly.", "Spin–orbit coupling splits a degenerate valence top, and can make the holes' density-of-states mass lighter.", "The moments are held in their order, which a real crystal may have lost at 300 K. Another order, even of nearly the same energy, can halve or double a heavy mass.", "These masses can depend strongly on the U, and with the same U two codes differed by a quarter in one of our tests. Real carriers in such a crystal may hop as small polarons, which are left out.", "The remaining notes are on the crystal's structure and ground state.", "In our tests on five chlorides and bromides, the gap in r²SCAN with a U was up to 1.5 eV too narrow. We have tested no fluoride, whose gap may be several eV too narrow.", "With spin–orbit coupling a gap in r²SCAN+U+rVV10 is usually too narrow, so it needn't be nearer the real one than the gap without.", "r²SCAN+U+rVV10 can choose the wrong magnetic order, or give one to a crystal that really has none."], "caution": "Some of these results are doubtful; see the notes after them.", "values": {"electron_mass_mₑ": 0.26, "electron_masses_by_direction_mₑ": {"in the ab plane": 0.3, "along c": 0.21}, "electron_density_of_states_mass_mₑ": 0.26, "effective_density_of_conduction_states_at_300_K_per_cm3": 3.3e+18, "distance_to_the_next_conduction_band_of_its_spin_eV": 1.04, "hole_mass_mₑ": 7.2, "hole_masses_by_direction_mₑ": {"in the ab plane": 8.0, "along c": 6.1}, "hole_density_of_states_mass_mₑ": 15, "effective_density_of_valence_states_at_300_K_per_cm3": 1.5e+21, "distance_to_the_next_valence_band_of_its_spin_eV": 0.0}, "structure": {"cell": {"a": 5.369, "c": 4.056}, "sites": [["Tl", "1a", 0, 0, 0], ["V", "1d", 0.5, 0.5, 0.5], ["Br", "2e", 0, 0.5, 0.5], ["F", "1c", 0.5, 0.5, 0]], "relaxed_in": "r²SCAN+U+rVV10 (U = 1 eV on V)", "starting_structure": "a calculated one from the Alexandria database"}, "ground_state": {"method": "r²SCAN+U+rVV10", "program": "dft", "energy_above_hull_meV_per_atom": 74, "magnetic_order": "antiferromagnetic"}, "notes_on_the_results": {"notes": ["Two bands of one spin meet at the valence top, to within 5 meV.", "The magnetic cell is twice as large as the crystal's primitive cell. That folds the bands, so the next band can be the same one, brought from another wavevector."], "on_the_method": {"known_error": "We have no test on magnets or on bands as narrow as its holes', whose masses depend strongly on the functional and the U, and whose real carriers often hop as small polarons."}}, "run_times": {"this_property": ["r²SCAN+U+rVV10 single point with band energies, 6 runs (10 atoms, 192 k-points, spin-polarised): from 9 s (bands at 30 k-points) to 67 s (bands at 320 k-points) on 16 vCPUs, summing to 2.3 min.", "BoltzTraP2, band interpolation and Boltzmann transport (10 atoms, 8 bands, 261 irreducible k-points): 9 s on 4 vCPUs (AMD EPYC).", "Together these used 38 vCPU-minutes."]}}